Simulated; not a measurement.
{"step": "(Cp)* → CHCHCHCHCH*", "abbreviations": {"Cp": "cyclopentadienyl, C5H5"}, "face": "Mo₅Si₃(110)", "about": "Part of a network of reactions for the thermal atomic layer deposition of Mo5Si3 on itself. The slab was cut from the crystal at rev-vdW-DF2's lattice (a = 9.661, c = 4.905 Å), and is 6.8 Å thick, with its lowest 39% of atoms held and Si outermost. In rev-vdW-DF2 it had the lowest surface energy of 18 endings of 3 low-index faces that aren't polar, each in its smallest cell, at chemical potentials midway between those of the film's equilibria with its two neighbouring solids. In rev-vdW-DF2's tests of this slab with Cl, CO and an adatom, a finer k-mesh than the energies' moved an energy of adsorption by up to 0.01 eV (0.7%), a wider cell (where the site was the same) by 0.010 eV (0.5%), and more held layers by 0.11 eV (5.8%), where the percentages are of those energies' mean size.", "method": "Plane-wave PAW DFT in our DFT code. rev-vdW-DF2 made the structures and vibrations, from starts that learned potentials proposed, and r²SCAN+rVV10, optB88-vdW and RPBE are single points on those structures. optB88-vdW is close kin to rev-vdW-DF2, so their agreement shows little, and RPBE has no dispersion, so it binds large fragments too weakly. A star marks what is adsorbed. Each fragment is alone in its cell on a clean face, where a film that grows is crowded and rough. Energies are electronic, with no zero-point energy unless they say so. The slab is Mo30Si24, with its lowest 21 atoms held, in a cell of 1.01 nm² by 22.5 Å, with a dipole correction. Its k-mesh is 2×2 shifted for structures and 3×3 for energies, which are extrapolated from a Gaussian smearing of 0.2 eV. Each energy had a search for lower electronic states. rev-vdW-DF2's also tested for a magnet, and the other methods have spin only where it found one. Wavenumbers are with the slab held still, so by the reduced mass the stretch of a bond to one of its atoms is too low, by up to about half where that atom is much the lighter. Reactants and products are each at their lowest found, and apart, from runs that aren't among those timed here. Atoms count as bonded within 1.22 times the sum of their covalent radii plus 0.1 Å, and hollows of different stacking aren't told apart.", "search": "The learned potential PET-MAD began 18 scans and 40 guesses with the bonds half made, and refined the lowest, which it also tried at 24 other places. Another learned potential climbed from 32 copies of the lowest tops. DFT tried 1 of the lowest paths, and a lower one may exist. Moves between sites and conformers are taken to be faster than the step. One calculator jumped between all these structures, which is the likely cause of any warning on its trajectory's energy.", "known_errors": ["Against 15 barriers of small molecules on Ru, Rh, Ir and NiAl, derived from measurements (three are those of functionals that match molecular beams, one of them RPBE), the mean absolute error was 0.41 eV (46% of the mean size) in rev-vdW-DF2, 0.50 (55%) in r²SCAN+rVV10, 0.35 (39%) in optB88-vdW and 0.16 (18%) in RPBE. On average rev-vdW-DF2 put the 7 from the gas 0.56 eV (77%) too low, the 5 splittings on the surface 0.29 eV (31%) too low and the 3 recombinations 0.28 eV (22%) too high. In rev-vdW-DF2, 29 differences between them of over 0.2 eV (0.87 on average) were 58% off, and 86% had the right sign. So rev-vdW-DF2 missed our pass mark (0.2 eV and 25%, with differences under 50% off and 85% right in sign). RPBE met it. Trends between faces are barely tested. No measured case had a halogen, a precursor or a large ligand, or was on Mo or a silicide.", "A random 162 steps were searched again on PET-MAD alone, about three times as hard and from another seed. In rev-vdW-DF2 its top was over 0.1 eV lower (about 14% of a typical barrier) in 24, and that much higher in 11. Only 10 of the lower ones were converged saddles that lead to the products, and those were at most 0.5 eV lower.", "As a test of the program alone, VASP made r²SCAN+rVV10 single points on the same structures for 1099 steps of smaller fragments without spin. Its barriers differed from our DFT code's by a mean 0.004 eV (0.6% of their mean size), and by at most 0.03."], "outcome": "The top is a saddle that was converged on DFT's forces, with a negative curvature along its mode. DFT relaxations from its two sides gave the structures before and after it. Those could stop at 0.05 eV/Å, so either may be a shelf and no true minimum.", "top_above_the_reactants_eV": {"rev-vdW-DF2": 0.64, "r²SCAN+rVV10": 0.67, "optB88-vdW": 0.67, "RPBE": 0.82, "range": "0.18 eV, 26% of their mean size (0.03 eV without RPBE)"}, "reaction_energy_eV": {"rev-vdW-DF2": -0.35, "r²SCAN+rVV10": -0.34, "optB88-vdW": -0.31, "RPBE": 0.0, "range": "0.35 eV, 140% of their mean size (0.04 eV without RPBE)", "signs": "too near zero to tell"}, "rates": {"about": "By transition-state theory, at kT/h over the highest in free energy of the top and the two sides, with no tunnelling, diffusion or count of equivalent paths. Where two fragments meet, a constant is per site, and is to be multiplied by both coverages. The adsorbate's atoms vibrate harmonically on a rigid slab, with imaginary modes and those under 50 cm⁻¹ raised to that, which understates the entropy of what is loosely bound.", "°C": [200, 300, 400], "forward": {"rev-vdW-DF2_zero_point_change_to_the_top_eV": -0.08, "rev-vdW-DF2_prefactor_over_the_top_at_300_°C_per_s": "5.6e+12", "log10_rate_constant_per_s": {"rev-vdW-DF2": [6.7, 7.8, 8.6], "r²SCAN+rVV10": [6.4, 7.6, 8.4], "optB88-vdW": [6.4, 7.5, 8.4], "RPBE": [4.8, 6.2, 7.3], "range": [1.9, 1.6, 1.3], "range_without_RPBE": [0.3, 0.3, 0.2]}}, "backward": {"rev-vdW-DF2_zero_point_change_to_the_top_eV": -0.01, "rev-vdW-DF2_prefactor_over_the_top_at_300_°C_per_s": "1.2e+13", "log10_rate_constant_per_s": {"rev-vdW-DF2": [2.6, 4.5, 5.8], "r²SCAN+rVV10": [2.4, 4.3, 5.6], "optB88-vdW": [2.7, 4.6, 5.9], "RPBE": [4.5, 6.0, 7.1], "range": [2.1, 1.7, 1.5], "range_without_RPBE": [0.3, 0.3, 0.3]}}}, "in_rev-vdW-DF2": {"apart": {"(Cp)*": "C to 1 Si (×2); C to 1 Mo", "CHCHCHCHCH*": "C to 2 Mo (×2); C to 1 Mo (×2); C to 1 Si"}, "along_the_path": {"before": {"eV_against_the_top_on_the_structures_mesh": -0.58, "parting_C7–C9_Å": 1.54, "bonded": "C to 1 Si (×2); C to 1 Mo"}, "top": {"eV_against_the_top_on_the_structures_mesh": 0.0, "parting_C7–C9_Å": 2.09, "bonded": "C to 1 Si; C to 1 Mo and 1 Si; C to 2 Mo"}, "after": {"eV_against_the_top_on_the_structures_mesh": -0.16, "parting_C7–C9_Å": 2.56, "bonded": "C to 1 Si; C to 1 Mo and 1 Si; C to 2 Mo"}}, "at_the_top": {"bonds_to_the_slab_Å": {"C5–Si(s)": [1.97], "C7–Si(s)": [1.92], "C7–Mo(s)": [2.37], "C9–Mo(s)": [2.26, 2.27]}, "own_bonds_Å": {"C1–C3": 1.35, "C3–C5": 1.49, "C5–C7": 1.52, "C1–C9": 1.48}, "bader_charge_e": -1.63, "bader_charges_e": {"C1": -0.06, "C3": -0.04, "C5": -0.53, "C7": -0.78, "C9": -0.42}, "work_function_eV": {"clean": 4.92, "with_it": 4.33}, "d_band_centre_of_the_bonded_atoms_when_clean_eV": -0.32, "largest_move_of_a_slab_atom_Å": 0.17, "wavenumbers_cm-1": "361i 133 151 228 261 357 410 498 585 624 704 767 805 892 913 952 956 992 1037 1089 1114 1133 1216 1314 1548 2928 2946 2974 3038 3085", "structure_Å": "C1 0.00 0.00 1.77; H2 0.22 1.03 2.07; C3 -1.14 -0.61 2.15; H4 -1.93 -0.11 2.72; C5 -1.29 -2.03 1.73; H6 -1.72 -2.66 2.54; C7 0.03 -2.56 1.20; H8 0.80 -2.82 1.95; C9 0.99 -0.71 0.94; H10 1.91 -1.00 1.48; Si(s) -2.30 -2.26 0.06; Mo(s) 0.24 -1.65 -0.98; Si(s) -0.30 -4.02 0.01; Mo(s) 1.93 0.31 -0.86"}}, "run_times": ["a search for a fragment's poses with the learned potential PET-MAD (64 atoms): 729 s on 16 vCPUs (Intel Xeon).", "a search for a step's saddles with the learned potential PET-MAD (64 atoms): 722 s on 16 vCPUs (Intel Xeon).", "rev-vdW-DF2 search for a saddle and its ends in our DFT code, with the learned potential PET-MAD choosing the steps (64 atoms): 439 s on 16 vCPUs (Intel Xeon).", "rev-vdW-DF2 relaxation of a slab in our DFT code (54 atoms): 20 s on 16 vCPUs (AMD EPYC).", "rev-vdW-DF2 single point on a slab in our DFT code, with a search for lower electronic states, 3 runs (54 to 64 atoms): 14 to 130 s each on 16 vCPUs (AMD EPYC, Intel Xeon).", "r²SCAN+rVV10 single point on a slab in our DFT code, with a search for lower electronic states, 2 runs (54 to 64 atoms): 65 to 105 s each on 16 vCPUs (AMD EPYC, Intel Xeon).", "optB88-vdW single point on a slab in our DFT code, with a search for lower electronic states, 2 runs (54 to 64 atoms): 19 to 51 s each on 16 vCPUs (AMD EPYC, Intel Xeon).", "RPBE single point on a slab in our DFT code, with a search for lower electronic states, 2 runs (54 to 64 atoms): 16 to 49 s each on 16 vCPUs (AMD EPYC, Intel Xeon).", "searches for saddles and their ends with a learned potential, and not DFT (64 atoms): 18 s on one shared H100.", "rev-vdW-DF2 force constants of an adsorbate by finite differences in our DFT code, 2 runs (64 atoms): 475 to 703 s each on 16 vCPUs (Intel Xeon)."]}